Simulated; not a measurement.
{"material": "amorphous Al₁O₀.₆N₀.₆ on InP", "family": "amorphous insulators on silicon, germanium and other cubic channels", "design": {"channel": "InP", "host": "Al", "guest": "Al", "share": 0.5, "nitrogen": 0.5}, "what": "one periodic stack of amorphous Al₁O₀.₆N₀.₆ and InP(001), with two interfaces", "formula": "Al87In48N57O57P40", "method": "A stack is periodic, with two abrupt interfaces on InP(001), and has no native oxide, interlayer, hydrogen or fixed charge. Both of the channel's faces end in In. The insulator has just enough extra anions to take the electrons of the faces' cut bonds. The insulator was melted and quenched between the faces by the learned potential PET-MAD, with every mass set to 25 u, under restraints that keep the channel whole, its back bonds free of anions, the anions apart and the film unpolarised. Then r²SCAN relaxed it for up to about eight steps at one k-point, with the channel's inner planes held, and lined up the two sides by the potentials at their atoms. The insulator's edges are medians over 6 cells of the glass alone, which PET-MAD quenched and r²SCAN relaxed. They are from PBE0 with 1/ε∞ of exact exchange, in one snapshot of PET-MAD's zero-point and 300 K vibrations. The channel's edges are HSE06's at r²SCAN's lattice, with the valence edge raised as spin–orbit coupling raises r²SCAN's. The code is our DFT code, but for the channel's lattice and spin–orbit shift and the glass's ε∞, which are VASP's.", "check_against_measurements": {"summary": "This method failed its check, against internal photoemission from one group on 12 channels and photoemission from seven groups on silicon. Between channels, a change in the insulator's conduction edge over the channel's valence edge was 0.68 eV off (root mean square), where 0.5 was allowed and predicting no change gives 0.70. A change of insulator was 0.69 eV off for electrons, against 0.64, and 0.87 for holes, against 0.92. Without silica, both were about twice as far off as predicting no change. Against internal photoemission, the conduction edges of insulators other than silica lay 0.5 eV too low on silicon, on average, and 0.5 eV too high on germanium. Barriers for holes were 0.7 eV too high on average, and Al₂O₃'s and HfO₂'s on silicon 0.9 to 2.3 eV too high. Nine of the alloy channels weren't compared, SiGe among them. The channel's gap, which the barrier for electrons subtracts, is unchecked, as are the density, the permittivity and the bonds.", "properties": {}}, "caveats": ["The potential feels no long-range field, and it sets where the ions near the interface end up, and so the interface's dipole. Melting eight pairs again in r²SCAN moved their mean barriers by up to 0.7 eV, and the standard errors leave that out.", "A stack has a gap if r²SCAN gives it over 0.3 eV at its one k-point. The others are averaged in, and the mean is unsound if they are the majority.", "By our own rule, a cell is partly crystallised if its cations' strongest Bragg peak is over half a perfect crystal's. Glassy ones have 0.15 to 0.4 of it, and some lie between.", "The hybrid's gaps of these glasses can miss those of real films by about 2 eV either way. Silica's is 9.9 eV against a measured 8.9 (Afanas'ev and Stesmans, 2000)."], "against_photoemission": "This very pair wasn't compared. In the check's Al₂O₃ on InP, the insulator's conduction edge over the channel's valence edge is within 0.1 eV of one group's measured value, and the barrier for holes is 1.08 eV above what follows from that group's gap of the insulator. Nitrogen moves the valence edge, and this design may miss by another amount.", "this_stack": {"electron_barrier_ev": 2.418, "hole_barrier_ev": 0.949, "r2scan_gap_at_one_k_point_ev": 0.941}, "mean_of_all_stacks": {"electron_barrier_ev": 2.004, "hole_barrier_ev": 1.364, "percent_with_a_gap": 80.0}, "partly_crystallised": false, "strongest_bragg_peak_of_the_cations": 0.149, "mean_atom_of_the_channel_faces": {"bonds_to_insulator_anions": 2.062, "bonds_to_insulator_cations": 0.688, "bonds_along_the_face": 0.0, "share_with_under_four_bonds": 0.062}, "largest_force_left_ev_angstrom": 0.127, "quench_ps": 13.8, "structure_from_learned_potential": {"lattice_angstrom": [[11.81, 0.0, 0.0], [0.0, 11.81, 0.0], [0.0, 0.0, 33.851]], "sites_fractional": [["In", 0.0176, 0.0221, 0.4211], ["In", 0.2692, 0.2549, 0.4401], ["In", 0.0017, 0.498, 0.4332], ["In", 0.2244, 0.7245, 0.4396], ["In", 0.4979, 0.9979, 0.4528], ["In", 0.7546, 0.2395, 0.4286], ["In", 0.5073, 0.4907, 0.4395], ["In", 0.7283, 0.7203, 0.4314], ["P", 0.1337, 0.3745, 0.3947], ["P", 0.3866, 0.1186, 0.3975], ["P", 0.1348, 0.8693, 0.3912], ["P", 0.3718, 0.6168, 0.396], ["P", 0.627, 0.3744, 0.3925], ["P", 0.8746, 0.1279, 0.3827], ["P", 0.6129, 0.874, 0.3982], ["P", 0.8719, 0.6186, 0.3891], ["In", 0.0087, 0.2595, 0.347], ["In", 0.2588, 0.0042, 0.3501], ["In", 0.9996, 0.7499, 0.3485], ["In", 0.2515, 0.5012, 0.3489], ["In", 0.4992, 0.2455, 0.3501], ["In", 0.7381, 0.9896, 0.3491], ["In", 0.4935, 0.7486, 0.3514], ["In", 0.7475, 0.4974, 0.3468], ["P", 0.125, 0.125, 0.3053], ["P", 0.375, 0.375, 0.3053], ["P", 0.125, 0.625, 0.3053], ["P", 0.375, 0.875, 0.3053], ["P", 0.625, 0.125, 0.3053], ["P", 0.875, 0.375, 0.3053], ["P", 0.625, 0.625, 0.3053], ["P", 0.875, 0.875, 0.3053], ["In", 0.0, 0.0, 0.2617], ["In", 0.25, 0.25, 0.2617], ["In", 0.0, 0.5, 0.2617], ["In", 0.25, 0.75, 0.2617], ["In", 0.5, 0.0, 0.2617], ["In", 0.75, 0.25, 0.2617], ["In", 0.5, 0.5, 0.2617], ["In", 0.75, 0.75, 0.2617], ["P", 0.125, 0.375, 0.218], ["P", 0.375, 0.125, 0.218], ["P", 0.125, 0.875, 0.218], ["P", 0.375, 0.625, 0.218], ["P", 0.625, 0.375, 0.218], ["P", 0.875, 0.125, 0.218], ["P", 0.625, 0.875, 0.218], ["P", 0.875, 0.625, 0.218], ["In", 0.0, 0.25, 0.1744], ["In", 0.25, 0.0, 0.1744], ["In", 0.0, 0.75, 0.1744], ["In", 0.25, 0.5, 0.1744], ["In", 0.5, 0.25, 0.1744], ["In", 0.75, 0.0, 0.1744], ["In", 0.5, 0.75, 0.1744], ["In", 0.75, 0.5, 0.1744], ["P", 0.125, 0.125, 0.1308], ["P", 0.375, 0.375, 0.1308], ["P", 0.125, 0.625, 0.1308], ["P", 0.375, 0.875, 0.1308], ["P", 0.625, 0.125, 0.1308], ["P", 0.875, 0.375, 0.1308], ["P", 0.625, 0.625, 0.1308], ["P", 0.875, 0.875, 0.1308], ["In", 0.9954, 0.0069, 0.0879], ["In", 0.2511, 0.2511, 0.0865], ["In", 0.9943, 0.5067, 0.0886], ["In", 0.2402, 0.762, 0.0896], ["In", 0.4934, 0.0159, 0.0845], ["In", 0.7412, 0.2571, 0.0851], ["In", 0.4963, 0.5079, 0.0868], ["In", 0.7407, 0.7625, 0.0884], ["P", 0.1326, 0.3929, 0.046], ["P", 0.3693, 0.1489, 0.0332], ["P", 0.1406, 0.9042, 0.0442], ["P", 0.3745, 0.6506, 0.0491], ["P", 0.6238, 0.3956, 0.0377], ["P", 0.8692, 0.1252, 0.0428], ["P", 0.6364, 0.9014, 0.0439], ["P", 0.8839, 0.6476, 0.0465], ["In", 0.0006, 0.2634, 0.0114], ["In", 0.2619, 0.9986, 0.9869], ["In", 0.0191, 0.7742, 0.0052], ["In", 0.2461, 0.5386, 0.0057], ["In", 0.4588, 0.3226, 0.993], ["In", 0.7796, 0.9835, 0.9896], ["In", 0.4808, 0.7999, 0.0068], ["In", 0.7282, 0.5679, 0.0052], ["O", 0.3683, 0.7757, 0.476], ["N", 0.8674, 0.8122, 0.621], ["O", 0.3649, 0.0953, 0.923], ["N", 0.6175, 0.3527, 0.8589], ["Al", 0.3218, 0.8561, 0.5188], ["Al", 0.9445, 0.7506, 0.6622], ["Al", 0.3239, 0.9421, 0.692], ["Al", 0.4622, 0.8231, 0.8364], ["Al", 0.7678, 0.4054, 0.8562], ["Al", 0.4268, 0.2835, 0.5079], ["Al", 0.831, 0.4011, 0.7628], ["N", 0.6642, 0.7693, 0.7343], ["N", 0.54, 0.5971, 0.5948], ["N", 0.4695, 0.9553, 0.7126], ["Al", 0.7402, 0.0452, 0.5784], ["Al", 0.1339, 0.0993, 0.6938], ["O", 0.1186, 0.3954, 0.8409], ["N", 0.7661, 0.1265, 0.6736], ["Al", 0.7016, 0.6948, 0.5137], ["N", 0.3326, 0.1151, 0.5865], ["Al", 0.3221, 0.4696, 0.5182], ["O", 0.4443, 0.6773, 0.925], ["Al", 0.8298, 0.2043, 0.7997], ["N", 0.9479, 0.3775, 0.5637], ["N", 0.9233, 0.4926, 0.4895], ["N", 0.6911, 0.1403, 0.8192], ["N", 0.9919, 0.9577, 0.8718], ["O", 0.6707, 0.6997, 0.817], ["O", 0.3285, 0.1799, 0.4991], ["O", 0.4804, 0.51, 0.6704], ["O", 0.7747, 0.0516, 0.5258], ["O", 0.0445, 0.0858, 0.6509], ["N", 0.5529, 0.9122, 0.8044], ["Al", 0.838, 0.3878, 0.518], ["O", 0.4509, 0.885, 0.8851], ["N", 0.8442, 0.0912, 0.9354], ["N", 0.2349, 0.5587, 0.9026], ["Al", 0.682, 0.1507, 0.5002], ["Al", 0.6172, 0.0347, 0.6915], ["Al", 0.7671, 0.2554, 0.7034], ["Al", 0.1652, 0.5734, 0.7401], ["N", 0.3715, 0.6969, 0.83], ["Al", 0.8221, 0.3556, 0.5962], ["Al", 0.6579, 0.1966, 0.6409], ["Al", 0.2641, 0.8158, 0.6083], ["Al", 0.3913, 0.2423, 0.9032], ["Al", 0.4826, 0.6901, 0.4941], ["Al", 0.7127, 0.0357, 0.9118], ["N", 0.0619, 0.4413, 0.6505], ["N", 0.4276, 0.2207, 0.8484], ["O", 0.5119, 0.2837, 0.9347], ["O", 0.5776, 0.7739, 0.523], ["Al", 0.3408, 0.7177, 0.702], ["Al", 0.5393, 0.6301, 0.6465], ["O", 0.035, 0.8437, 0.6837], ["Al", 0.7966, 0.6304, 0.8165], ["O", 0.475, 0.7291, 0.6779], ["O", 0.635, 0.055, 0.7432], ["N", 0.7893, 0.4878, 0.6273], ["N", 0.6382, 0.3236, 0.6711], ["Al", 0.928, 0.5337, 0.65], ["O", 0.152, 0.6703, 0.9792], ["O", 0.9729, 0.3123, 0.9575], ["O", 0.3633, 0.4602, 0.9683], ["Al", 0.9708, 0.9238, 0.6021], ["N", 0.2697, 0.0738, 0.6651], ["Al", 0.4735, 0.3802, 0.8387], ["O", 0.7434, 0.9544, 0.871], ["O", 0.3785, 0.3545, 0.5523], ["O", 0.3978, 0.2865, 0.6338], ["Al", 0.8615, 0.8763, 0.8495], ["N", 0.9802, 0.6211, 0.922], ["O", 0.3837, 0.4291, 0.8775], ["O", 0.6399, 0.111, 0.4538], ["N", 0.7488, 0.2657, 0.7561], ["O", 0.12, 0.0427, 0.9419], ["O", 0.8762, 0.0422, 0.6019], ["O", 0.8364, 0.5526, 0.7726], ["Al", 0.395, 0.1288, 0.6379], ["Al", 0.405, 0.6556, 0.5765], ["O", 0.0758, 0.2342, 0.7137], ["Al", 0.3076, 0.2721, 0.5898], ["Al", 0.9055, 0.1344, 0.5076], ["O", 0.9138, 0.2683, 0.6289], ["Al", 0.9032, 0.7267, 0.5741], ["N", 0.8356, 0.5484, 0.8608], ["Al", 0.6294, 0.3037, 0.5588], ["Al", 0.7318, 0.4479, 0.6766], ["Al", 0.3935, 0.3085, 0.7644], ["Al", 0.6213, 0.3724, 0.9133], ["Al", 0.955, 0.6555, 0.8677], ["O", 0.9169, 0.737, 0.8193], ["O", 0.0681, 0.6565, 0.4588], ["Al", 0.1101, 0.1772, 0.7638], ["N", 0.1443, 0.0412, 0.7434], ["O", 0.4807, 0.183, 0.7685], ["N", 0.3855, 0.3939, 0.473], ["N", 0.7015, 0.2045, 0.5895], ["N", 0.7849, 0.37, 0.9129], ["N", 0.2429, 0.2634, 0.7837], ["Al", 0.1568, 0.5855, 0.6428], ["N", 0.1367, 0.9252, 0.5987], ["Al", 0.1829, 0.0748, 0.6159], ["Al", 0.7282, 0.6675, 0.7035], ["N", 0.7165, 0.4238, 0.5533], ["Al", 0.1659, 0.404, 0.7894], ["Al", 0.1622, 0.6369, 0.5531], ["O", 0.5801, 0.6621, 0.991], ["Al", 0.3066, 0.1433, 0.8225], ["Al", 0.2118, 0.1266, 0.9092], ["N", 0.9602, 0.008, 0.4791], ["N", 0.914, 0.8669, 0.9628], ["Al", 0.2436, 0.672, 0.8614], ["Al", 0.1493, 0.913, 0.8639], ["N", 0.0599, 0.4549, 0.7466], ["N", 0.8808, 0.6329, 0.6933], ["Al", 0.0402, 0.3325, 0.6082], ["Al", 0.5621, 0.8308, 0.7015], ["Al", 0.5918, 0.6359, 0.9404], ["Al", 0.7111, 0.8367, 0.6273], ["O", 0.1636, 0.2479, 0.604], ["O", 0.6772, 0.6958, 0.6523], ["Al", 0.061, 0.7454, 0.8022], ["Al", 0.5836, 0.1958, 0.8539], ["N", 0.2669, 0.8377, 0.7318], ["Al", 0.9505, 0.5911, 0.7403], ["N", 0.2399, 0.277, 0.9101], ["Al", 0.487, 0.996, 0.9235], ["O", 0.1359, 0.1371, 0.4493], ["N", 0.0031, 0.6346, 0.5473], ["O", 0.656, 0.9074, 0.6692], ["Al", 0.3925, 0.5274, 0.92], ["Al", 0.2218, 0.4084, 0.8841], ["N", 0.6504, 0.923, 0.5862], ["Al", 0.6787, 0.9884, 0.8253], ["O", 0.1474, 0.8668, 0.8119], ["N", 0.8274, 0.757, 0.4867], ["O", 0.5649, 0.2338, 0.5194], ["Al", 0.8865, 0.2452, 0.9238], ["Al", 0.8853, 0.8959, 0.5043], ["O", 0.1927, 0.7666, 0.5281], ["O", 0.2416, 0.5326, 0.7834], ["Al", 0.2252, 0.9385, 0.7706], ["Al", 0.4998, 0.5064, 0.7257], ["O", 0.7645, 0.6633, 0.5605], ["Al", 0.9546, 0.6526, 0.4948], ["N", 0.6093, 0.622, 0.4704], ["Al", 0.0277, 0.4796, 0.5343], ["O", 0.4141, 0.6235, 0.7411], ["Al", 0.9719, 0.9882, 0.9279], ["N", 0.0645, 0.692, 0.7533], ["Al", 0.6701, 0.8123, 0.7836], ["Al", 0.8673, 0.7356, 0.9352], ["O", 0.5538, 0.5006, 0.9249], ["O", 0.0345, 0.1625, 0.5294], ["N", 0.213, 0.9796, 0.5173], ["Al", 0.4836, 0.3606, 0.6682], ["N", 0.3933, 0.8959, 0.9626], ["N", 0.1796, 0.4936, 0.5313], ["N", 0.454, 0.9741, 0.5147], ["O", 0.9759, 0.2191, 0.88], ["N", 0.2129, 0.7941, 0.8975], ["Al", 0.3368, 0.0675, 0.534], ["O", 0.301, 0.8312, 0.6576], ["O", 0.537, 0.1141, 0.654], ["O", 0.0179, 0.6479, 0.6314], ["Al", 0.1146, 0.8876, 0.5454], ["Al", 0.3841, 0.5845, 0.7914], ["N", 0.8615, 0.3873, 0.705], ["Al", 0.3605, 0.8052, 0.9188], ["O", 0.6558, 0.532, 0.7128], ["O", 0.8606, 0.7706, 0.8859], ["Al", 0.6897, 0.5519, 0.5866], ["Al", 0.1106, 0.0782, 0.4961], ["Al", 0.8466, 0.522, 0.9161], ["N", 0.3879, 0.817, 0.5703], ["O", 0.5855, 0.0982, 0.8938], ["N", 0.7533, 0.6252, 0.9442], ["Al", 0.4809, 0.0101, 0.764], ["N", 0.9949, 0.1763, 0.8038], ["N", 0.8582, 0.3516, 0.8168], ["O", 0.629, 0.9671, 0.9484], ["Al", 0.1327, 0.7774, 0.7126], ["N", 0.1923, 0.0722, 0.8574], ["Al", 0.528, 0.8859, 0.5553], ["Al", 0.8995, 0.1263, 0.6443], ["O", 0.0975, 0.6598, 0.8439], ["N", 0.9582, 0.8662, 0.5498], ["Al", 0.6297, 0.1801, 0.7696], ["Al", 0.1326, 0.6542, 0.9276], ["Al", 0.0235, 0.3709, 0.7006], ["O", 0.4327, 0.3635, 0.7176], ["N", 0.2471, 0.6502, 0.6007], ["O", 0.4021, 0.5969, 0.526], ["N", 0.4558, 0.4407, 0.7897], ["Al", 0.9937, 0.3097, 0.8378], ["N", 0.208, 0.6337, 0.6924], ["O", 0.7859, 0.905, 0.8027], ["Al", 0.0342, 0.098, 0.85], ["O", 0.3426, 0.0172, 0.7927], ["N", 0.8048, 0.2507, 0.4914]]}, "structure_after_r2scan": {"lattice_angstrom": [[11.81, 0.0, 0.0], [0.0, 11.81, 0.0], [0.0, 0.0, 33.851]], "sites_fractional": [["In", 0.0119, 0.012, 0.4214], ["In", 0.265, 0.2424, 0.4409], ["In", 0.9952, 0.4877, 0.4332], ["In", 0.218, 0.7139, 0.4413], ["In", 0.4917, 0.9861, 0.4536], ["In", 0.7483, 0.2277, 0.43], ["In", 0.5017, 0.4775, 0.4396], ["In", 0.723, 0.7081, 0.4324], ["P", 0.1315, 0.3665, 0.3953], ["P", 0.3844, 0.1103, 0.3976], ["P", 0.1334, 0.8613, 0.3919], ["P", 0.3674, 0.6097, 0.3966], ["P", 0.6253, 0.3661, 0.3926], ["P", 0.8717, 0.1225, 0.383], ["P", 0.6109, 0.8665, 0.399], ["P", 0.8693, 0.6127, 0.389], ["In", 0.005, 0.2553, 0.3475], ["In", 0.2542, 0.9997, 0.3505], ["In", 0.9965, 0.7463, 0.349], ["In", 0.2472, 0.4962, 0.3493], ["In", 0.495, 0.2402, 0.3503], ["In", 0.7342, 0.9853, 0.3495], ["In", 0.4901, 0.7437, 0.3522], ["In", 0.7436, 0.4931, 0.347], ["P", 0.125, 0.125, 0.3053], ["P", 0.375, 0.375, 0.3053], ["P", 0.125, 0.625, 0.3053], ["P", 0.375, 0.875, 0.3053], ["P", 0.625, 0.125, 0.3053], ["P", 0.875, 0.375, 0.3053], ["P", 0.625, 0.625, 0.3053], ["P", 0.875, 0.875, 0.3053], ["In", 0.0, 0.0, 0.2617], ["In", 0.25, 0.25, 0.2617], ["In", 0.0, 0.5, 0.2617], ["In", 0.25, 0.75, 0.2617], ["In", 0.5, 0.0, 0.2617], ["In", 0.75, 0.25, 0.2617], ["In", 0.5, 0.5, 0.2617], ["In", 0.75, 0.75, 0.2617], ["P", 0.125, 0.375, 0.218], ["P", 0.375, 0.125, 0.218], ["P", 0.125, 0.875, 0.218], ["P", 0.375, 0.625, 0.218], ["P", 0.625, 0.375, 0.218], ["P", 0.875, 0.125, 0.218], ["P", 0.625, 0.875, 0.218], ["P", 0.875, 0.625, 0.218], ["In", 0.0, 0.25, 0.1744], ["In", 0.25, 0.0, 0.1744], ["In", 0.0, 0.75, 0.1744], ["In", 0.25, 0.5, 0.1744], ["In", 0.5, 0.25, 0.1744], ["In", 0.75, 0.0, 0.1744], ["In", 0.5, 0.75, 0.1744], ["In", 0.75, 0.5, 0.1744], ["P", 0.125, 0.125, 0.1308], ["P", 0.375, 0.375, 0.1308], ["P", 0.125, 0.625, 0.1308], ["P", 0.375, 0.875, 0.1308], ["P", 0.625, 0.125, 0.1308], ["P", 0.875, 0.375, 0.1308], ["P", 0.625, 0.625, 0.1308], ["P", 0.875, 0.875, 0.1308], ["In", 0.9985, 0.0033, 0.0874], ["In", 0.253, 0.2475, 0.086], ["In", 0.9973, 0.5029, 0.0887], ["In", 0.2429, 0.7584, 0.089], ["In", 0.4956, 0.0127, 0.084], ["In", 0.744, 0.2526, 0.0848], ["In", 0.4993, 0.5034, 0.0864], ["In", 0.7438, 0.7585, 0.0881], ["P", 0.1315, 0.3865, 0.0452], ["P", 0.3684, 0.1384, 0.0325], ["P", 0.1408, 0.897, 0.043], ["P", 0.3744, 0.6426, 0.0485], ["P", 0.6237, 0.3867, 0.0373], ["P", 0.8669, 0.1153, 0.0421], ["P", 0.6355, 0.8939, 0.0433], ["P", 0.8842, 0.6405, 0.0461], ["In", 1.0, 0.2538, 0.0113], ["In", 0.2644, 0.9846, 0.9852], ["In", 0.0206, 0.7628, 0.0047], ["In", 0.2479, 0.5277, 0.0047], ["In", 0.4591, 0.3087, 0.9922], ["In", 0.7803, 0.9676, 0.9889], ["In", 0.4829, 0.7876, 0.0061], ["In", 0.7285, 0.5572, 0.0049], ["O", 0.3655, 0.7598, 0.4761], ["N", 0.8647, 0.7927, 0.6214], ["O", 0.3608, 0.0738, 0.9228], ["N", 0.6155, 0.3301, 0.8585], ["Al", 0.3184, 0.8382, 0.5194], ["Al", 0.9412, 0.7298, 0.6626], ["Al", 0.3202, 0.9189, 0.692], ["Al", 0.4576, 0.8011, 0.8361], ["Al", 0.7663, 0.3824, 0.8561], ["Al", 0.4238, 0.2666, 0.5079], ["Al", 0.8249, 0.3773, 0.7624], ["N", 0.6611, 0.7467, 0.734], ["N", 0.5351, 0.5774, 0.5951], ["N", 0.4662, 0.9336, 0.712], ["Al", 0.737, 0.0234, 0.5782], ["Al", 0.1302, 0.0759, 0.6936], ["O", 0.1166, 0.372, 0.8402], ["N", 0.7635, 0.1033, 0.6726], ["Al", 0.6968, 0.6776, 0.5146], ["N", 0.3286, 0.0951, 0.5865], ["Al", 0.3169, 0.4516, 0.5179], ["O", 0.4423, 0.6569, 0.9246], ["Al", 0.8269, 0.181, 0.7994], ["N", 0.9432, 0.3606, 0.563], ["N", 0.916, 0.4786, 0.4891], ["N", 0.6886, 0.1165, 0.8192], ["N", 0.9894, 0.9365, 0.8708], ["O", 0.6694, 0.6747, 0.8168], ["O", 0.3275, 0.1613, 0.4985], ["O", 0.4804, 0.487, 0.6711], ["O", 0.7721, 0.03, 0.5251], ["O", 0.0415, 0.0637, 0.6502], ["N", 0.5501, 0.8877, 0.804], ["Al", 0.833, 0.3716, 0.5186], ["O", 0.4467, 0.8639, 0.8845], ["N", 0.8401, 0.0702, 0.9345], ["N", 0.2323, 0.5378, 0.9027], ["Al", 0.6785, 0.1331, 0.5012], ["Al", 0.6102, 0.0114, 0.6915], ["Al", 0.7643, 0.2309, 0.703], ["Al", 0.1641, 0.5505, 0.7401], ["N", 0.3695, 0.6738, 0.8297], ["Al", 0.8183, 0.3374, 0.596], ["Al", 0.6546, 0.1732, 0.6406], ["Al", 0.2593, 0.7949, 0.6083], ["Al", 0.3888, 0.2202, 0.903], ["Al", 0.4786, 0.6732, 0.4944], ["Al", 0.7084, 0.0131, 0.9113], ["N", 0.0583, 0.4203, 0.6504], ["N", 0.425, 0.2, 0.8479], ["O", 0.5089, 0.2634, 0.9344], ["O", 0.5727, 0.7557, 0.5234], ["Al", 0.3384, 0.6939, 0.7023], ["Al", 0.5362, 0.6076, 0.6471], ["O", 0.0341, 0.8211, 0.6838], ["Al", 0.7958, 0.606, 0.8164], ["O", 0.4708, 0.7074, 0.6775], ["O", 0.6324, 0.0313, 0.7428], ["N", 0.7856, 0.4669, 0.6277], ["N", 0.636, 0.3, 0.6708], ["Al", 0.9243, 0.5124, 0.6505], ["O", 0.1508, 0.6568, 0.9784], ["O", 0.9722, 0.2908, 0.9563], ["O", 0.363, 0.4446, 0.9683], ["Al", 0.9674, 0.9039, 0.6019], ["N", 0.266, 0.0509, 0.6649], ["Al", 0.4717, 0.3589, 0.8381], ["O", 0.7401, 0.9299, 0.871], ["O", 0.372, 0.3356, 0.5521], ["O", 0.395, 0.2657, 0.6335], ["Al", 0.8594, 0.8533, 0.8491], ["N", 0.9774, 0.5993, 0.9221], ["O", 0.3814, 0.4109, 0.8762], ["O", 0.6351, 0.0976, 0.4544], ["N", 0.7453, 0.2413, 0.7558], ["O", 0.1175, 0.0217, 0.9405], ["O", 0.8739, 0.0228, 0.6007], ["O", 0.8351, 0.5283, 0.7725], ["Al", 0.3908, 0.1076, 0.638], ["Al", 0.4006, 0.6358, 0.5769], ["O", 0.0737, 0.2112, 0.7132], ["Al", 0.3037, 0.2519, 0.59], ["Al", 0.903, 0.119, 0.5081], ["O", 0.9102, 0.2473, 0.6272], ["Al", 0.8996, 0.7073, 0.5746], ["N", 0.8352, 0.5246, 0.8607], ["Al", 0.6231, 0.285, 0.56], ["Al", 0.7283, 0.4241, 0.6769], ["Al", 0.3918, 0.2845, 0.764], ["Al", 0.6188, 0.3517, 0.9129], ["Al", 0.953, 0.6328, 0.8677], ["O", 0.9142, 0.7131, 0.8188], ["O", 0.0595, 0.647, 0.4581], ["Al", 0.1083, 0.154, 0.7634], ["N", 0.1409, 0.0178, 0.743], ["O", 0.4786, 0.1596, 0.7684], ["N", 0.3821, 0.3771, 0.4728], ["N", 0.6964, 0.1818, 0.5888], ["N", 0.782, 0.3488, 0.9127], ["N", 0.2415, 0.2401, 0.783], ["Al", 0.1521, 0.5643, 0.6428], ["N", 0.1329, 0.9034, 0.5979], ["Al", 0.1799, 0.0516, 0.616], ["Al", 0.7253, 0.6435, 0.7041], ["N", 0.711, 0.4045, 0.5542], ["Al", 0.1644, 0.3803, 0.7889], ["Al", 0.1579, 0.6184, 0.5523], ["O", 0.5797, 0.6485, 0.9903], ["Al", 0.3043, 0.1214, 0.8218], ["Al", 0.2079, 0.107, 0.9081], ["N", 0.9576, 0.9925, 0.4795], ["N", 0.912, 0.8478, 0.9621], ["Al", 0.2416, 0.6495, 0.861], ["Al", 0.1469, 0.8912, 0.8633], ["N", 0.059, 0.4324, 0.7462], ["N", 0.8786, 0.6111, 0.6937], ["Al", 0.0362, 0.314, 0.6075], ["Al", 0.5583, 0.8078, 0.7015], ["Al", 0.5887, 0.6151, 0.9401], ["Al", 0.7076, 0.8151, 0.6276], ["O", 0.1599, 0.2311, 0.6032], ["O", 0.6746, 0.6729, 0.6527], ["Al", 0.0587, 0.7222, 0.8021], ["Al", 0.5806, 0.1736, 0.8536], ["N", 0.2653, 0.8142, 0.7318], ["Al", 0.9492, 0.567, 0.7405], ["N", 0.2386, 0.2563, 0.9096], ["Al", 0.4836, 0.9737, 0.9233], ["O", 0.1322, 0.1241, 0.4496], ["N", 0.9991, 0.6173, 0.5472], ["O", 0.6502, 0.8853, 0.6687], ["Al", 0.3907, 0.5077, 0.9192], ["Al", 0.2202, 0.3879, 0.8839], ["N", 0.649, 0.9005, 0.5857], ["Al", 0.6757, 0.964, 0.8253], ["O", 0.1445, 0.8443, 0.8114], ["N", 0.8201, 0.7433, 0.4874], ["O", 0.5608, 0.2166, 0.5199], ["Al", 0.884, 0.2237, 0.923], ["Al", 0.8757, 0.8844, 0.5055], ["O", 0.1885, 0.7482, 0.527], ["O", 0.241, 0.5084, 0.7831], ["Al", 0.2223, 0.9158, 0.7703], ["Al", 0.498, 0.4814, 0.727], ["O", 0.7602, 0.6437, 0.561], ["Al", 0.9486, 0.6402, 0.4954], ["N", 0.6049, 0.6061, 0.4702], ["Al", 0.0223, 0.4633, 0.5336], ["O", 0.4119, 0.5999, 0.7409], ["Al", 0.969, 0.9679, 0.9268], ["N", 0.0632, 0.668, 0.7532], ["Al", 0.6676, 0.7877, 0.7835], ["Al", 0.8657, 0.7149, 0.935], ["O", 0.5513, 0.4797, 0.9245], ["O", 0.0324, 0.1458, 0.5293], ["N", 0.2098, 0.9614, 0.5169], ["Al", 0.4815, 0.338, 0.6684], ["N", 0.3918, 0.8772, 0.9616], ["N", 0.1736, 0.477, 0.529], ["N", 0.4504, 0.9562, 0.515], ["O", 0.9725, 0.1969, 0.8791], ["N", 0.2103, 0.7722, 0.8968], ["Al", 0.3329, 0.05, 0.5339], ["O", 0.2967, 0.8102, 0.6571], ["O", 0.533, 0.0918, 0.6535], ["O", 0.0136, 0.6272, 0.6317], ["Al", 0.1097, 0.869, 0.5446], ["Al", 0.3829, 0.5614, 0.7912], ["N", 0.8583, 0.3634, 0.7051], ["Al", 0.3575, 0.7843, 0.9185], ["O", 0.6545, 0.507, 0.714], ["O", 0.86, 0.7487, 0.8856], ["Al", 0.6855, 0.5328, 0.5876], ["Al", 0.1076, 0.0616, 0.4962], ["Al", 0.8439, 0.5005, 0.9159], ["N", 0.3832, 0.7975, 0.5703], ["O", 0.581, 0.0759, 0.8934], ["N", 0.7506, 0.6052, 0.9434], ["Al", 0.4785, 0.9855, 0.7638], ["N", 0.9925, 0.1549, 0.8029], ["N", 0.8543, 0.3283, 0.8161], ["O", 0.6255, 0.9443, 0.9479], ["Al", 0.131, 0.7543, 0.7127], ["N", 0.1894, 0.0508, 0.8564], ["Al", 0.5242, 0.8666, 0.5559], ["Al", 0.8966, 0.1061, 0.6434], ["O", 0.0953, 0.6367, 0.8437], ["N", 0.9538, 0.8472, 0.5495], ["Al", 0.6276, 0.1548, 0.7696], ["Al", 0.1298, 0.635, 0.9271], ["Al", 0.0209, 0.348, 0.7005], ["O", 0.4279, 0.3392, 0.7172], ["N", 0.2425, 0.6286, 0.6], ["O", 0.3981, 0.5784, 0.5257], ["N", 0.4572, 0.4182, 0.7883], ["Al", 0.9905, 0.2879, 0.837], ["N", 0.2057, 0.6109, 0.6922], ["O", 0.7827, 0.8809, 0.8026], ["Al", 0.0314, 0.0762, 0.8491], ["O", 0.3404, 0.9938, 0.7924], ["N", 0.8004, 0.2335, 0.4923]]}, "definitions": "The barrier for holes is the channel's valence edge less the insulator's, and that for electrons is the insulator's conduction edge less the channel's. By our own rule, the glass's valence edge passes over one filled level for every 20 anions, which in oxides usually puts it 0.2 to 0.7 eV under the highest, and with nitrogen can put it further. Its conduction edge passes over up to as many empty levels that are spread over fewer than ten atoms.", "run_times": ["r²SCAN and HSE06 on the channel's crystal in our DFT code (8 atoms): 28 s on 16 vCPUs (AMD EPYC).", "melt, quench and vibrations of the glass with PET-MAD, 6 runs (132 atoms): 2,852 to 2,933 s each on 4 vCPUs (AMD EPYC).", "r²SCAN relaxation of the glass in our DFT code, 6 runs (132 atoms): 133 to 817 s each on 16 vCPUs (AMD EPYC, Intel Xeon).", "levels of the glass in our DFT code, once with HSE06 and twice with dielectric-dependent PBE0, 6 runs (132 atoms): 118 to 254 s each on 16 vCPUs (AMD EPYC, Intel Xeon).", "melt and quench of the insulator on the channel with PET-MAD, 10 runs (289 atoms): 719 to 1,410 s each on 16 vCPUs (AMD EPYC, Intel Xeon).", "r²SCAN relaxation of the stack in our DFT code, 10 runs (289 atoms): 166 to 870 s each on 16 vCPUs (AMD EPYC, Intel Xeon)."]}